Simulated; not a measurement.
{"formula": "Ba3CaSn2O6", "space_group": "P-3m1", "property": "refractive index and optical absorption", "method": {"name": "r²SCAN by independent particles, moved to HSE06's gap, without excitons, local fields, phonons or spin–orbit coupling", "program": "dft", "known_error": "In our tests on 54 crystals with direct gaps over 1.2 eV, it missed the refractive index measured below the gap by 3% on average, while Abbe numbers were about a quarter too high, and absorption near the edge was often only half the measured."}, "notes": ["The onsets share the error of HSE06's gap. In our tests on 31 oxides and halides of Zn, Cd, Ga, In, Ge, Sn or Sb, HSE06's gap was nearly always narrower than the measured one, by 0.55 eV on average.", "The remaining notes are on the crystal's structure and ground state.", "The gap in r²SCAN is typically 20 to 30% too narrow, by our tests."], "values": {"refractive_index_at_long_wavelengths": 2.12, "electronic_permittivity": 4.5, "refractive_index_at_589_nm": 2.26, "refractive_index_at_589_nm_by_polarisation": {"across c": 2.32, "along c": 2.14}, "birefringence_at_long_wavelengths": 0.085, "birefringence_at_589_nm": 0.189, "abbe_number": 7.7, "onset_of_direct_absorption_at_1_per_μm_eV": 2.88, "onset_above_band_gap_eV": 0.31, "onset_of_direct_absorption_at_10_per_μm_eV": 2.96, "direct_absorption_at_589_nm_per_μm": 0, "efficiency_of_an_ideal_solar_cell_0.5_μm_thick_by_direct_absorption_percent": 5.3}, "structure": {"cell": {"a": 6.116, "c": 7.067}, "sites": [["Ba", "1a", 0, 0, 0], ["Ba", "2d", "1/3", "2/3", 0.3766], ["Ca", "1b", 0, 0, 0.5], ["Sn", "2d", "1/3", "2/3", 0.8531], ["O", "6i", 0.1731, 0.8269, 0.6963]], "relaxed_in": "r²SCAN", "starting_structure": "a calculated one from the Alexandria database"}, "ground_state": {"method": "r²SCAN", "program": "dft", "energy_above_hull_meV_per_atom": 0, "magnetic_order": "none"}, "notes_on_the_results": {"notes": ["Every transition is moved up by 0.43 eV, which makes the least direct gap 2.88 eV, as in HSE06. The band gap in HSE06 is 2.56 eV, and without phonons nothing is absorbed between the two.", "The transition across r²SCAN's least direct gap, at Γ, is allowed: its Kane energy 2|p|²/m is 3.52 eV, as a mean over polarisations (5.3 across c and 0.00 along c). That is summed over the 2 transitions within about 0.03 eV of the lowest.", "Some polarisation reaches 1 per μm at 2.88 eV, and at 3.50 eV all of them do, a spread of 0.62 eV. By axis, it is first reached at 2.88 eV across c and 3.50 eV along c.", "Up to 10 eV, the mean ε₂, smoothed, has peaks of 4.8 at 3.5 eV, 1.4 at 4.4 eV, 6.7 at 6.1 eV and 4.4 at 7.0 eV.", "Sunlight (AM1.5G) offers 5.4 mA/cm² above the band gap of 2.56 eV, of which a film 500 nm thick on a mirror, with no reflection at its front, absorbs 2.6 by direct transitions. With only the radiative loss of a perfect absorber with that gap, a film's efficiency would be 5.3%. With so indirect a gap a real film also absorbs with a phonon's help, as silicon does, and could be far more efficient."]}, "run_times": {"this_property": ["HSE06 single point with band energies (12 atoms, 4×4×4 k-mesh, bands at 2 k-points): 27 s on 16 vCPUs (Intel Xeon).", "r²SCAN single point with independent-particle optics, 2 runs (12 atoms, 100 k-points): 15 s (1 k-point for the optics, 40 empty bands) and 12 min (65 empty bands) on 4 vCPUs (AMD EPYC).", "Together these used 56 vCPU-minutes."]}}